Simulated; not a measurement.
{"formula": "RbCuRhCl6", "space_group": "C2", "property": "band gap", "method": {"name": "HSE06, without phonons or spin–orbit coupling", "program": "dft", "known_error": "In our tests on 44 magnetic insulators of 3d metals, HSE06 missed the measured gap, mostly an edge of absorption, by 0.7 eV on average, and was usually too wide."}, "notes": ["Coordinates of k are in the reciprocal axes of the conventional cell.", "The remaining notes are on the crystal's structure and ground state.", "r²SCAN binds monovalent Cu in halides too weakly against divalent Cu and the metal, by 0.3 to 0.5 eV for each Cu atom in our tests against measurement. So it makes the real CuCl, CuBr and CuI unstable, and halides with less Cu too stable.", "r²SCAN+rVV10 can choose the wrong magnetic order, or give one to a crystal that really has none."], "caution": "The crystal's structure or ground state is in some doubt; see the notes after the results.", "structure": {"cell": {"a": 6.327, "b": 10.385, "c": 7.324, "beta": 92.15}, "sites": [["Rb", "2a", 0, 0, 0], ["Cu", "2b", 0, 0.6866, 0.5], ["Rh", "2b", 0, 0.3527, 0.5], ["Cl", "4c", 0.1319, 0.5223, 0.6861], ["Cl", "4c", 0.1576, 0.2032, 0.6995], ["Cl", "4c", 0.1897, 0.8428, 0.6634]], "relaxed_in": "r²SCAN+rVV10", "starting_structure": "a calculated one from the Alexandria database"}, "values": {"band_gap_eV": 2.41, "gap_type": "direct", "valence_top_at": "zone-boundary point k = (0, 1, 0.5)", "conduction_bottom_at": "zone-boundary point k = (0, 1, 0.5)", "least_direct_gap_eV": 2.41, "sizes_of_the_largest_moments_within_atomic_spheres_μB": {"Cu": 0.69}}, "ground_state": {"method": "r²SCAN+rVV10", "program": "dft", "energy_above_hull_meV_per_atom": 54, "band_gap_eV": 0.62, "magnetic_order": "ferromagnetic", "kind_of_order_is_decided_in_this_method": false}, "notes_on_the_results": {"notes": ["Both edges belong to the minority spin.", "The remaining notes are on the crystal's structure and ground state.", "The crystal's relaxation began in space group P312 with 9 atoms in the primitive cell, and didn't keep that symmetry.", "The magnetic order is undecided, since the lowest states are too close to rank with confidence.", "The gap depends on the order: in r²SCAN+rVV10 and on the same k-points, another state, with opposed spins and no net moment, has a gap that is 0.07 eV wider."]}, "run_times": {"this_property": ["HSE06 single point with band energies (9 atoms, 32 k-points, bands at 4 k-points, spin-polarised): 41 s on 16 vCPUs (Intel Xeon)."]}}